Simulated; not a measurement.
{"formula": "BaLu2O4", "space_group": "Fd-3m", "property": "large polarons", "method": {"name": "r²SCAN, by Fröhlich's model and Feynman's solution of it, from the band masses, the Born charges and the vibrations at Γ", "program": "dft", "known_error": "In our tests on six simple semiconductors and halides, the electrons' coupling lay within 20% of the value that follows from measurements in five (listed by Devreese, arXiv:cond-mat/0004497) and was half of it in CuCl (whose measured phonon we took from memory), and holes, edges of d or f bands and compounds of Pb, Bi or Po weren't tested."}, "notes": ["r²SCAN puts lutetium's filled 4f level too high, which may make the holes too heavy. In our tests on 66 wide-gap oxides of Lu, their conductivity mass in r²SCAN was typically 1.5 times that on HSE06's bands, and in 20 it was over twice that.", "Masses are in electron masses, at the polar phonons' energy from each band edge, and α is the Fröhlich coupling. The model leaves out short-range forces, which can trap a carrier whatever its α.", "The remaining notes are on the crystal's structure and ground state.", "The gap in r²SCAN is typically 20 to 30% too narrow, by our tests."], "caution": "Some of these results are doubtful; see the notes after them.", "values": {"electron_frohlich_coupling": 1.94, "electron_polaron_binding_meV": 122, "electron_polaron_mass_m_e": 0.6, "hole_frohlich_coupling": 3.84, "hole_polaron_binding_meV": 247, "hole_polaron_mass_m_e": 3.9, "mean_longitudinal_polar_phonon_meV": 61}, "structure": {"origin_choice": 2, "cell": {"a": 9.787}, "sites": [["Ba", "8a", 0.125, 0.125, 0.125], ["Lu", "16d", 0.5, 0.5, 0.5], ["O", "32e", 0.2714, 0.2714, 0.2714]], "relaxed_in": "r²SCAN", "starting_structure": "a calculated one from the Open Quantum Materials Database"}, "ground_state": {"method": "r²SCAN", "program": "dft", "energy_above_hull_meV_per_atom": 45, "magnetic_order": "none"}, "notes_on_the_results": {"notes": ["ε∞ is 3.78 and ε₀ is 15.7, and 1/ε∞ − 1/ε₀, as a mean over directions, is 0.201. The longitudinal polar modes that screen most lie between 46 and 67 meV.", "Electrons, at Γ: the conductivity mass is 0.41, and α uses ⟨√m⟩² = 0.41. Summed over the polar modes, α is 1.94, and with a mean phonon of 61 meV the length √(ħ/2mω) is 12.3 Å. The polaron is bound by 122 meV, and its mass is 0.60.", "Holes, at X: the conductivity mass is 1.5, and α uses ⟨√m⟩² = 1.6, over 2 bands. Summed over the polar modes, α is 3.84, and with a mean phonon of 61 meV the length √(ħ/2mω) is 6.2 Å. The polaron is bound by 247 meV, and its mass is 3.9. The bands' mixing, which is left out, would make the polaron heavier. By direction and band, the masses run from about 0.93 to 2.9 or more, so one mass stands for them only roughly.", "The remaining notes are on the crystal's structure and ground state.", "Another structure of this formula, one from the Materials Project in space group Pnma, lies 45 meV per atom below the crystal."]}, "run_times": {"this_property": ["r²SCAN DFPT Γ-point phonons, permittivity and Born charges with their ground state (14 atoms, 4×4×4 k-mesh, further k-points of its own for the field's response): 52 s on 16 vCPUs (Intel Xeon).", "r²SCAN single point with band energies, 2 runs (14 atoms, 4×4×4 k-mesh): 23 s (bands at 49 k-points) and 44 s (bands at 56 k-points) on 4 vCPUs (Intel Xeon).", "Together these used 18 vCPU-minutes."]}}